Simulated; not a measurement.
{"material": "amorphous Zr₂Al₂O₇", "defect": "H in place of O", "method": "These results are calculated by density functional theory, in the hybrid HSE06 unless a key names another functional. The film is modelled by 6 periodic cells, with no surface, which were chosen from 8 for a low energy and a wide gap. First the learned potential PET-MAD-S 1.6 quenched them from the melt at about 60 K/ps, with springs to keep hot anions from pairing. r²SCAN then aged each by keeping whichever of over 100 local disturbances lowered it, and r²SCAN+rVV10 relaxed it to zero stress. Plain r²SCAN then relaxed its atoms once more. Each site is a random O atom of a cell. The film only relaxes about the defect, and isn't melted or annealed with it, so an impurity that was there during growth may be bonded otherwise. Our plane-wave PAW DFT code relaxed each charge at fixed volume and spin, first in r²SCAN (500 eV) from distorted starts and from the neighbouring charges' structures, and then in HSE06 (450 eV) from the best of those, at Γ. Spin–orbit coupling and zero-point motion are left out. Charged cells have Kumagai and Oba's correction, and vertical levels that of Gake et al., both in our own code, with the film's dielectric constants from perturbation theory in r²SCAN, at Γ in one to three of its cells.", "known_error": "In our tests, mostly on vacancies, H and main-group guests in oxides and nitrides, a site's thermodynamic level in HSE06 moved by 0.05 eV in VASP at the same structures (root mean square), by 0.2 in a cell four times as large, and by 0.2 with 60% more starts, which moved a mean of six sites by 0.1. Most hardly moved, and a few by 1 eV or more. Those starts moved HSE06's vertical levels by 0.4 eV, and formation energies in both HSE06 and r²SCAN by 0.2, apart from two sites in Si₃N₄. Where we compared them, HSE06's gaps of such cells lay from about 1.5 eV under measured ones (SiO₂ and AlN) to about 1 over (Nb₂O₅), so whether a level near an edge is in a real film's gap isn't settled.", "check_against_measurements": "In HSE06, eleven vertical levels in amorphous oxides were 0.9 eV from measured absorption, photoemission and detrapping energies (root mean square), which misses our bar of 0.6, though an absorption also has the attraction that these leave out. The error in a change was 1.2 eV, against 2.1 for predicting none. HSE06's thermodynamic levels in two silicate glasses failed against redox potentials in melts: under 80% of pairs were in order, and changes were worse than predicting none. A melt compensates each charge and these cells don't, and the errors follow the defect's charge, by about 1 eV for each unit.", "definitions": "A level is the Fermi level at which two relaxed charges are equal in energy, whatever barrier lies between them. A vertical level keeps the atoms of its first charge, and has no attraction between electron and hole. Each method's edges are its own highest filled and lowest empty levels of the same cell with nothing added. They can be tail states, and they and the film's own traps can lie on the miscoordinated atoms that a fast quench leaves. U is the level at which a charge gains an electron less that at which it loses one. It is given only at sites where every carrier is on or beside the defect, so its mean needn't be the difference of the mean levels. A carrier counts as spread if under about half of it lies in a sphere of 15 atoms' volume. So small a cell can't hold a shallow, hydrogen-like state. A state with no unpaired electron is spin-restricted. Each method has its own state of each charge, which is the lowest that it found, except that one with a spread carrier has to be 0.7 eV lower to count, and one with a carrier trapped elsewhere 0.5 eV. Charges that weren't tried can be lower, as the film itself can trap further carriers. A bond is any contact within 0.45 Å of the covalent radii's sum that no third atom bridges at over 80°. Formation energies have the Fermi level at the method's own valence edge, and exchange atoms with H₂ molecules and O₂ molecules. They leave out what the glass itself gained, where undoing the defect shows a gain. An atom's spin or share is that in its Voronoi cell.", "charges_tried": ["+1", "0", "−1"], "site": "6 of 6", "place_angstrom": [10.72, 8.59, 4.51], "bonds_of_the_O_that_was_there_in_r2scan": "Al at 1.76, Zr at 2.11, Zr at 2.18 Å", "the_host_cells_atoms_by_number_of_bonds_in_r2scan": {"Al": {"4": 12, "5": 7, "6": 1}, "O": {"2": 2, "3": 62, "4": 5, "5": 1}, "Zr": {"5": 2, "6": 11, "7": 6, "8": 1}}, "structure_before_relaxing_made_from_the_r2scan_host": {"lattice_angstrom": [[11.048, -0.117, -0.36], [-0.117, 11.041, 0.111], [-0.36, 0.111, 11.042]], "positions_angstrom": {"Al1": [9.02, 8.22, 4.74], "Al2": [2.65, 10.62, 2.35], "Al3": [5.67, 11.03, 6.75], "Al4": [3.94, 6.44, 6.28], "Al5": [9.62, 8.71, 8.34], "Al6": [8.91, 4.61, 0.63], "Al7": [7.13, 10.67, 3.68], "Al8": [0.46, 10.47, 6.82], "Al9": [2.37, 8.99, 0.42], "Al10": [9.7, 0.18, 9.19], "Al11": [9.42, 9.19, 0.56], "Al12": [5.94, 4.72, 7.82], "Al13": [8.61, 5.56, 3.72], "Al14": [2.95, 0.6, 6.79], "Al15": [5.96, 3.73, -0.02], "Al16": [3.17, 3.67, 6.39], "Al17": [4.29, 1.49, 4.34], "Al18": [1.43, 1.29, 10.84], "Al19": [8.94, 4.15, 6.28], "Al20": [6.25, 3.6, 3.49], "O21": [9.26, 1.82, 7.86], "O22": [4.35, 4.64, -0.03], "O23": [7.74, 8.59, 0.64], "O24": [0.22, 1.42, 3.34], "O25": [2.82, 5.28, 5.41], "O26": [0.23, 1.05, 9.61], "O27": [1.49, 5.88, 9.6], "O28": [1.78, 10.68, 0.77], "O29": [8.55, 9.6, 3.78], "O30": [1.68, 7.55, 1.0], "O31": [3.62, 2.22, 7.44], "O32": [5.72, 3.59, 1.79], "O33": [7.41, 3.96, 7.15], "O34": [0.45, 3.9, 3.93], "O35": [10.13, 4.37, 7.55], "O36": [9.65, 5.37, 5.15], "O37": [1.59, 2.4, 1.07], "O38": [5.91, 9.32, 3.54], "O39": [2.02, 10.0, 6.14], "O40": [4.87, 10.57, 10.47], "O41": [3.09, 2.7, 4.82], "O42": [5.23, 8.0, 10.44], "O43": [5.68, 3.58, 9.15], "O44": [5.26, 7.21, 1.98], "O45": [4.41, 4.82, 7.06], "O46": [6.75, -0.06, 1.81], "O47": [1.39, 3.78, 6.79], "O48": [5.86, 2.08, 4.12], "O49": [8.96, 2.95, 1.48], "O50": [6.36, 1.15, 7.88], "O51": [6.65, 2.02, -0.24], "O52": [7.15, 5.06, 0.29], "O53": [8.7, 8.13, 6.46], "O54": [7.9, 3.97, 3.88], "O55": [1.0, 6.65, 3.8], "O56": [8.74, 3.92, 9.99], "O57": [5.43, 5.19, 3.74], "O58": [5.74, 6.82, 6.0], "O59": [4.36, 0.34, 5.65], "O60": [9.51, 10.76, 1.37], "O61": [3.49, 7.51, 7.73], "O62": [1.48, 9.86, 3.4], "O63": [1.16, 7.09, 6.46], "O64": [2.97, 2.02, 10.27], "O65": [9.52, 2.61, 5.52], "O66": [2.39, 8.85, 9.79], "O67": [6.97, 10.97, 5.52], "O68": [7.81, 7.06, 4.05], "O69": [10.34, 8.38, 1.8], "O70": [2.74, 4.47, 2.14], "O71": [0.64, 3.54, 9.71], "O72": [1.23, 1.02, 7.15], "O73": [7.97, 8.18, 8.98], "O74": [3.69, 7.66, 4.8], "O75": [0.21, 9.27, 8.04], "O76": [6.46, 6.23, 8.55], "O77": [0.48, 5.0, 0.7], "O78": [8.52, 1.05, 3.35], "O79": [5.72, 9.39, 7.47], "O80": [10.39, -0.08, 5.23], "O81": [10.4, 7.07, 8.55], "O82": [3.71, 9.41, 1.6], "O83": [3.69, 10.89, 8.27], "O84": [8.41, 0.96, 10.11], "O85": [9.07, 6.34, 10.84], "O86": [3.33, 1.05, 2.92], "O87": [9.8, 9.58, 10.03], "O88": [9.45, 5.4, 2.22], "O89": [9.04, 10.43, 7.76], "Zr90": [1.86, 2.72, 3.06], "Zr91": [5.63, 7.43, 3.99], "Zr92": [5.73, 9.27, 1.1], "Zr93": [1.75, 8.39, 4.85], "Zr94": [8.14, 1.14, 1.0], "Zr95": [4.26, 9.05, 9.01], "Zr96": [6.95, 7.81, 7.28], "Zr97": [9.71, 2.69, 3.41], "Zr98": [2.29, 4.18, 0.01], "Zr99": [0.23, 2.64, 8.04], "Zr100": [0.19, 6.7, 1.95], "Zr101": [4.57, 1.44, 9.24], "Zr102": [10.38, 5.26, 9.42], "Zr103": [4.54, 5.3, 1.92], "Zr104": [7.62, 2.53, 8.98], "Zr105": [0.82, 5.32, 5.46], "Zr106": [10.43, 10.3, 3.2], "Zr107": [8.82, 0.69, 6.12], "Zr108": [1.4, 7.54, 8.45], "Zr109": [7.1, 7.05, 10.41], "H110": [10.72, 8.59, 4.51]}}, "gap_in_hse06_ev": 5.43, "gap_in_r2scan_ev": 4.22, "levels": [{"charges": "+1/0", "above_valence_edge_in_hse06_ev": 4.56, "below_conduction_edge_in_hse06_ev": 0.87, "above_valence_edge_in_r2scan_ev": 3.66, "notes_on_hse06": ["Here a carrier lies mainly on the film's atoms beyond the defect's first neighbours at charge 0, in a trap that the film has anyway or that the defect made."]}, {"charges": "0/−1", "above_valence_edge_in_hse06_ev": 4.68, "below_conduction_edge_in_hse06_ev": 0.75, "above_valence_edge_in_r2scan_ev": 3.95, "notes_on_hse06": ["Here a carrier lies mainly on the film's atoms beyond the defect's first neighbours at charge 0 and −1, in a trap that the film has anyway or that the defect made."]}], "states_in_hse06": [{"charge": "+1", "unpaired_electrons": 0, "lowest_of_the_charges_tried_at_fermi_levels": "below 4.56 eV", "formation_energy_in_hse06_ev": 0.71, "formation_energy_in_r2scan_ev": 1.72, "correction_included_in_hse06_ev": 0.06, "bonds_of_the_added_H": "Al at 1.66, Zr at 2.34, Zr at 2.35 Å", "unpaired_electrons_tried_in_either_method": [0], "starts": {"HSE06": 1, "r²SCAN": 7}, "largest_force_ev_per_angstrom": 0.042, "relaxed_positions_of_atoms_that_moved_over_0.15_angstrom": {"O80": [10.44, -0.29, 5.21], "H110": [10.57, 8.4, 4.4]}}, {"charge": "0", "unpaired_electrons": 1, "carriers": "some trapped elsewhere in the film", "lowest_of_the_charges_tried_at_fermi_levels": "above 4.56 eV and below 4.68 eV", "formation_energy_in_hse06_ev": 5.27, "formation_energy_in_r2scan_ev": 5.38, "bonds_of_the_added_H": "Al at 1.70, Zr at 2.31, Zr at 2.38 Å", "atoms_with_most_spin": [{"atom": "Zr91", "spin": 0.33, "from_the_added_atom_angstrom": 4.9, "bonds": "O at 2.03, O at 2.09, O at 2.13, O at 2.15, O at 2.18, O at 2.32 Å"}, {"atom": "Zr96", "spin": 0.28, "from_the_added_atom_angstrom": 4.6, "bonds": "O at 2.01, O at 2.02, O at 2.03, O at 2.05, O at 2.12 Å"}], "other_minima": [{"uncorrected_energy_over_this_in_hse06_ev": 0.62, "unpaired_electrons": 1, "carriers": "on or beside the defect"}], "unpaired_electrons_tried_in_either_method": [1], "starts": {"HSE06": 4, "r²SCAN": 11}, "largest_force_ev_per_angstrom": 0.01, "relaxed_positions_of_atoms_that_moved_over_0.15_angstrom": {"O58": [5.71, 6.65, 6.04], "O80": [10.45, -0.28, 5.17], "H110": [10.54, 8.41, 4.39]}}, {"charge": "−1", "unpaired_electrons": 0, "carriers": "some trapped elsewhere in the film", "lowest_of_the_charges_tried_at_fermi_levels": "above 4.68 eV", "formation_energy_in_hse06_ev": 9.95, "formation_energy_in_r2scan_ev": 9.33, "correction_included_in_hse06_ev": 0.19, "bonds_of_the_added_H": "Zr at 2.04, Zr at 2.08 Å", "trapped_pairs": [{"what": "a pair of electrons", "mainly_on": [{"atom": "Al1", "share": 0.24, "from_the_added_atom_angstrom": 2.7, "bonds": "O at 1.73, O at 1.75, O at 1.77 Å"}, {"atom": "Zr91", "share": 0.21, "from_the_added_atom_angstrom": 5.3, "bonds": "O at 2.07, O at 2.10, O at 2.13, O at 2.19, O at 2.19, O at 2.31 Å"}, {"atom": "Zr96", "share": 0.19, "from_the_added_atom_angstrom": 4.9, "bonds": "O at 2.01, O at 2.05, O at 2.07, O at 2.08, O at 2.14 Å"}]}], "other_minima": [{"uncorrected_energy_over_this_in_hse06_ev": 0.29, "unpaired_electrons": 2}], "unpaired_electrons_tried_in_either_method": [0, 2], "starts": {"HSE06": 2, "r²SCAN": 15}, "largest_force_ev_per_angstrom": 0.028, "relaxed_positions_of_atoms_that_moved_over_0.15_angstrom": {"Al1": [8.24, 8.25, 4.87], "O45": [4.27, 4.77, 7.19], "O58": [5.66, 6.58, 6.1], "O68": [7.78, 6.92, 3.8], "Zr91": [5.68, 7.41, 4.17], "H110": [10.84, 8.75, 4.45]}}]}